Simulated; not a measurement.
{"formula": "NbFe2Pt3", "space_group": "P4/mmm", "property": "relaxed structure and formation energy", "method": {"name": "r²SCAN", "program": "our DFT code", "known_error": "On magnetic metals in our tests, it missed measured formation enthalpies by 0.08 eV per atom and volumes by 2% on average. Its competing phases and elements may have used any of our builds. Put on one zero, their energies agreed within 0.13 meV per atom in nine of ten, but about one magnetic run in fifty ended in another state."}, "notes": ["A learned potential took the relaxation's first steps, and DFT finished it. No distortion of lower symmetry was looked for, except any that an order of spins or orbitals brings, so the crystal may be unstable against one.", "The values with spin–orbit coupling rest on a further run, with no atom moved and the spins started along c. All the others leave it out. In our tests on six compounds, our DFT code and VASP differed by 0.01 eV per atom on average in the coupling's effect on the formation energy.", "The hull is built from a list of measured and predicted phases of these elements, in the same method. Most of those were relaxed by a learned potential and then loosely by DFT, which in a few left the potential's cell as it was.", "In our tests the cohesive energies of 22 transition metals missed by 0.4 eV per atom on average, and a compound carries its elements' errors in proportion.", "The states at the Fermi level are averaged over about 0.1 eV.", "A label such as Pt1 counts that element's sites, in the structure's order.", "The formation energy is relative to bcc Nb, ferromagnetic bcc Fe and fcc Pt.", "Our list of phases has no other structure of this formula, so none was compared.", "r²SCAN puts the magnetic metals Cr, Fe and Co too low in energy beside many of their compounds, so one that has been made can seem unstable, most of all where that element is among its competing phases. In our tests, the formation energies of CoSb, Co₂P, Zr₂Co, HfCo₂, FeGe, FeSi and Cr₃Si lay about 0.1 to 0.2 eV per atom above measured ones, but those of Pt's alloys with Cr or Fe (CrPt₃, FePt, FePt₃ and Fe₃Pt) lay about as far below.", "r²SCAN can give a metal moments that are too large, or that the real one lacks, and can choose the wrong order."], "structure": {"cell": {"a": 2.774, "c": 11.44}, "sites": [["Nb", "1a", 0, 0, 0], ["Fe", "2g", 0, 0, 0.3406], ["Pt", "1d", 0.5, 0.5, 0.5], ["Pt", "2h", 0.5, 0.5, 0.1778]], "relaxed_in": "r²SCAN", "before_relaxation": {"source": "a calculated one from the Alexandria database", "space_group": "P4/mmm", "cell": {"a": 2.795, "c": 11.463}, "sites": [["Nb", "1a", 0, 0, 0], ["Fe", "2g", 0, 0, 0.3409], ["Pt", "1d", 0.5, 0.5, 0.5], ["Pt", "2h", 0.5, 0.5, 0.1781]]}}, "values": {"formation_energy_eV_per_atom": -0.461, "energy_above_hull_meV_per_atom": 50, "cohesive_energy_eV_per_atom": 5.93, "band_gap_eV": 0.0, "states_at_fermi_level_per_eV_per_atom": 0.46, "unenhanced_sommerfeld_coefficient_mJ_per_K2_per_mol_of_atoms": 1.09, "density_g_per_cm3": 14.9, "volume_Å3_per_atom": 14.67, "magnetic_order": "antiferromagnetic", "kind_of_order_is_decided_in_this_method": true, "net_moment_μB_per_formula_unit": 0.0, "formation_energy_with_spin_orbit_eV_per_atom": -0.45, "band_gap_with_spin_orbit_eV": 0.0, "states_at_fermi_level_with_spin_orbit_per_eV_per_atom": 0.47, "dimensions_of_bonding": 3, "is_polar": false, "nearest_neighbours_Å": {"Fe–Pt": 2.68, "Nb–Nb": 2.77}, "neighbours": {"Nb": "4 Nb at 2.77 Å and 8 Pt at 2.83 Å [cuboctahedron]", "Fe": "8 Pt (4 at 2.68 and 4 at 2.70 Å) and 4 Fe at 2.77 Å [cuboctahedron]", "Pt1": "8 Fe at 2.68 Å and 4 Pt at 2.77 Å [cuboctahedron]", "Pt2": "4 Fe at 2.70 Å, 4 Pt at 2.77 Å and 4 Nb at 2.83 Å [cuboctahedron]"}, "shortest_distances_of_other_pairs_Å": {"Nb–Fe": 3.9}, "lowest_mixture_of_other_formulas": [{"formula": "NbPt2", "space_group": "Immm", "share_of_atoms": 0.5, "formation_energy_eV_per_atom": -0.77, "structure_is_from": "the Materials Project"}, {"formula": "Fe3Pt", "space_group": "Pm-3n", "share_of_atoms": 0.333, "formation_energy_eV_per_atom": -0.207, "structure_is_from": "Alexandria"}, {"formula": "FePt", "space_group": "P4/mmm", "share_of_atoms": 0.167, "formation_energy_eV_per_atom": -0.341, "structure_is_from": "the Materials Project"}], "energy_above_that_mixture_meV_per_atom": 50}, "notes_on_the_results": {"notes": ["The Fe₃Pt in the mixture lies 52 meV per atom below a measured form, which is in space group Pm-3m (COD 1523353)."]}, "run_times": {"relaxation_and_ground_state": ["The learned potential PET-OMat, first guess at the structure, which DFT may not use (6 atoms): 9 s on 4 vCPUs (AMD EPYC).", "Our DFT code, r²SCAN single point, 12 runs: from 5 s (6 atoms, 484 k-points, light settings) to 58 s (6 atoms, 972 k-points, spin-polarised) on 4 vCPUs, summing to 5.0 min.", "Our DFT code, r²SCAN single point, 6 runs (spin-polarised): from 7 s (12 atoms, 256 k-points, light settings) to 33 s (24 atoms, 128 k-points, light settings) on 16 vCPUs, summing to 2.1 min.", "Our DFT code, r²SCAN relaxation, 5 runs (spin-polarised): from 10 s (6 atoms, 972 k-points, 4 steps) to 64 s (12 atoms, 546 k-points, 4 steps) on 16 vCPUs, summing to 2.0 min.", "Our DFT code, r²SCAN single point, 2 runs (12 atoms, 256 k-points, spin-polarised, light settings): 72 to 88 s each on 4 vCPUs (Intel Xeon).", "Our DFT code, r²SCAN single point with band energies (6 atoms, 972 k-points, bands at 241 k-points, spin-polarised): 25 s on 16 vCPUs (Intel Xeon).", "Our DFT code, r²SCAN single point with density of states (6 atoms, 363 k-points, 2,904-point k-mesh for the density of states, spin-polarised): 39 s on 16 vCPUs (Intel Xeon).", "Our DFT code, r²SCAN+SOC single point with density of states (6 atoms, 363 k-points, 2,904-point k-mesh for the density of states): 23 s on 16 vCPUs (AMD EPYC).", "Together these used 2.0 vCPU-hours."]}}